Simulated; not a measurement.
{"formula": "HfZr3O8", "space_group": "I-42m", "property": "surface energy and band edges", "of": {"face": "(1 0 1)", "terminations": ["O, with Hf at 0.45 Å beneath it as cut", "O, with Zr at 0.45 Å, O at 0.90 Å, O at 1.15 Å, Zr at 1.60 Å, O at 2.05 Å, O at 2.30 Å and Zr at 2.74 Å beneath it as cut"]}, "method": {"name": "r²SCAN on a slab", "program": "dft"}, "notes": ["The cut breaks 16.9 Zr–O (2.07 to 2.40 Å) and 10.2 Hf–O (2.06 to 2.39 Å) bonds per nm², for the two new faces together.", "The slab's two sides differ, so its energy and stress are their means, and any pair of numbers is in the order of the terminations.", "The slab is bare and stoichiometric. A learned potential (PET-OMat) chose its cut and starting positions, from which r²SCAN relaxed it, with its middle held.", "The values leave out spin–orbit coupling.", "The remaining notes are on the crystal's structure and ground state.", "The gap in r²SCAN is typically 20 to 30% too narrow, by our tests."], "caution": "Some of these results are doubtful; see the notes after them.", "values": {"mean_surface_energy_J_per_m2": null, "ionisation_energy_eV": null, "electron_affinity_eV": null}, "structure": {"cell": {"a": 5.084, "c": 10.444}, "sites": [["Hf", "2a", 0, 0, 0], ["Zr", "2b", 0, 0, 0.5], ["Zr", "4d", 0, 0.5, 0.25], ["O", "8i", 0.2487, 0.2487, 0.098], ["O", "8i", 0.2501, 0.2501, 0.8487]], "relaxed_in": "r²SCAN", "starting_structure": "an ordered model of a disordered alloy, made by putting other elements into a structure from the Materials Project or the Crystallography Open Database and relaxing it with the learned potential PET-OMat", "slab": {"atoms": 60, "thickness_A": 22.9, "surface_cell": {"a": 5.08, "b": 6.34, "gamma": 113.6}}}, "ground_state": {"method": "r²SCAN", "program": "dft", "energy_above_hull_meV_per_atom": 32, "magnetic_order": "none"}, "notes_on_the_results": {"notes": ["More than 3.5 Å below the face, neighbouring atoms move 0.5 Å against each other as the slab relaxes, so it may no longer be a piece of this crystal. So its figures are unreliable, and none is given as a value."], "on_the_method": {"known_error": "None applies, since it gives no value."}}, "run_times": {"this_property": ["The learned potential PET-OMat, first guess at the structure, which DFT may not use (12 atoms): 11 s on 4 vCPUs (Intel Xeon).", "The learned potential PET-OMat, screening and relaxations of candidate slabs, 3 runs (at most 128 atoms): from 95 s (1 face) to 3.9 min (12 faces) on 16 vCPUs, summing to 7.1 min.", "r²SCAN single point, 8 runs: from 9 s (12 atoms, 80 k-points) to 46 s (48 atoms, 4 k-points, cell with vacuum) on 4 vCPUs, summing to 2.8 min.", "r²SCAN single point, 9 runs (cell with vacuum): from 13 s (36 atoms, 16 k-points) to 60 s (72 atoms, 12 k-points) on 16 vCPUs, summing to 4.7 min.", "r²SCAN relaxation in a fixed cell, 7 runs (cell with vacuum): from 12 s (24 atoms, 16 k-points, 5 steps) to 70 s (60 atoms, 12 k-points, 10 steps) on 16 vCPUs (AMD EPYC), summing to 4.4 min.", "r²SCAN relaxation in a fixed cell (36 atoms, 12 k-points, cell with vacuum, 6 steps): 1.8 min on 4 vCPUs (Intel Xeon Platinum 8488C).", "r²SCAN single point with band energies, 4 runs (cell with vacuum): from 20 s (36 atoms, 16 k-points, bands at 24 k-points) to 70 s (60 atoms, 16 k-points, bands at 29 k-points) on 16 vCPUs (AMD EPYC), summing to 3.6 min.", "r²SCAN single point with band energies (12 atoms, 75 k-points, bands at 1 k-point): 7 s on 4 vCPUs (AMD EPYC).", "HSE06 single point with band energies (12 atoms, 75 k-points, bands at 5 k-points): 20 s on 16 vCPUs (AMD EPYC).", "HSE06 single point, 2 runs (cell with vacuum): 69 s (24 atoms, 9 k-points) and 5.5 min (48 atoms, 4 k-points) on 16 vCPUs (AMD EPYC).", "Together these used 7.5 vCPU-hours.", "These runs were for 4 cuts of its faces together."]}}